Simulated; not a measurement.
{"series": "GaN with n Be on cation sites and n Zr on cation sites, in a cell of 48 formula units, stress-free", "what_changes": "the number n", "about": "These values are gathered from the members' own records, and the series may have further members that aren't given here. A pair of members is compared in the methods that have both. The methods disagree on it if two put it in opposite orders, each by more than any stated margin, and it's otherwise too close to tell if one is within that margin. Signs are counted likewise. A percentage is null where the mean size is within the margin. Agreement between methods doesn't show that they're right.", "quantities": [{"quantity": "the rock salt phase's energy over the wurtzite phase's, in meV per formula unit", "methods_and_checks": ["DFT, from structures that the learned potential PET-MAD proposed. Each semilocal functional has its own relaxations, and any other method is a single point on those of r²SCAN+rVV10. Rock salt's cations are always quasi-random. The nearest checks against measurements follow, for r²SCAN+rVV10. The dopant's share past which rock salt is lower than wurtzite, against where it first appears in films: 33% off on 4 values (mark 25%). This missed our marks. It's 49% against 35 to 40% in AlScN, 37% against 58% in ZnMgO, and 19% against 30% in AlCrN."], "members": [{"member": "n = 0 (Ga48N48)", "r²SCAN+rVV10": 891.3, "r²SCAN": 947.1, "PBEsol": 860.5, "LDA": 880.6, "HSE06": 955.1, "RPA@r²SCAN": 882.7}, {"member": "n = 2 (Ga44Be2Zr2N48)", "r²SCAN+rVV10": 804.4, "r²SCAN": 855.7, "PBEsol": 770.0, "LDA": 786.5, "HSE06": 860.4}, {"member": "n = 4 (Ga40Be4Zr4N48)", "r²SCAN+rVV10": 703.2, "r²SCAN": 750.2, "PBEsol": 668.9, "LDA": 681.1, "HSE06": 751.3}, {"member": "n = 8 (Ga32Be8Zr8N48)", "note": "Its own record lists a doubt. In r²SCAN, the rock salt phase distorted past our own limit of 0.40 Å rms.", "r²SCAN+rVV10": 553.0, "PBEsol": 519.8, "LDA": 526.3, "HSE06": 584.4}, {"member": "n = 12 (Ga24Be12Zr12N48)", "note": "Its own record lists a doubt. In r²SCAN, the rock salt phase distorted past our own limit of 0.40 Å rms. In PBEsol, the rock salt phase distorted past our own limit of 0.40 Å rms.", "r²SCAN+rVV10": 433.4, "LDA": 403.0, "HSE06": 455.6}], "agreement": {"margin": 2.0, "all methods": {"on_each_member's_sign": {"agree": 5, "disagree": 0}, "on_each_pair's_order": {"agree": 10, "disagree": 0}}, "LDA against r²SCAN+rVV10": {"on_each_member's_sign": {"agree": 5, "disagree": 0}, "on_each_pair's_order": {"agree": 10, "disagree": 0}, "mean_difference": -21.6, "mean_absolute_difference_as_percent_of_the_mean_size": 3.2, "mean_absolute_difference_in_changes_between_members_as_percent_of_their_mean_size": 4.1}, "HSE06 against r²SCAN+rVV10": {"on_each_member's_sign": {"agree": 5, "disagree": 0}, "on_each_pair's_order": {"agree": 10, "disagree": 0}, "mean_difference": 44.3, "mean_absolute_difference_as_percent_of_the_mean_size": 6.5, "mean_absolute_difference_in_changes_between_members_as_percent_of_their_mean_size": 9.2}, "PBEsol against r²SCAN+rVV10": {"on_each_member's_sign": {"agree": 4, "disagree": 0}, "on_each_pair's_order": {"agree": 6, "disagree": 0}, "mean_difference": -33.2, "mean_absolute_difference_as_percent_of_the_mean_size": 4.5, "mean_absolute_difference_in_changes_between_members_as_percent_of_their_mean_size": 1.1}, "r²SCAN against r²SCAN+rVV10": {"on_each_member's_sign": {"agree": 3, "disagree": 0}, "on_each_pair's_order": {"agree": 3, "disagree": 0}, "mean_difference": 51.4, "mean_absolute_difference_as_percent_of_the_mean_size": 6.4, "mean_absolute_difference_in_changes_between_members_as_percent_of_their_mean_size": 4.7}}}, {"quantity": "the wurtzite phase's gap, in eV", "methods_and_checks": ["DFT, from structures that the learned potential PET-MAD proposed. Each semilocal functional has its own relaxations, and any other method is a single point on those of r²SCAN+rVV10. The gap counts a defect's level. The nearest checks against measurements follow. The HSE06 gap, against AlScN, AlBN, AlYN and ZnMgO films: 12% off on 13 values (mark 10%); the changes are 39% off; 7 of 8 go the right way. This missed our marks."], "members": [{"member": "n = 0 (Ga48N48)", "r²SCAN+rVV10": 2.37, "r²SCAN": 2.36, "PBEsol": 1.89, "LDA": 2.13, "HSE06": 3.26, "G₀W₀@r²SCAN": 3.6}, {"member": "n = 2 (Ga44Be2Zr2N48)", "r²SCAN+rVV10": 2.44, "r²SCAN": 2.44, "PBEsol": 1.97, "LDA": 2.19, "HSE06": 3.31}, {"member": "n = 4 (Ga40Be4Zr4N48)", "r²SCAN+rVV10": 2.41, "r²SCAN": 2.42, "PBEsol": 1.95, "LDA": 2.14, "HSE06": 3.24}, {"member": "n = 8 (Ga32Be8Zr8N48)", "r²SCAN+rVV10": 2.49, "r²SCAN": 2.51, "PBEsol": 2.05, "LDA": 2.15, "HSE06": 3.26}, {"member": "n = 12 (Ga24Be12Zr12N48)", "r²SCAN+rVV10": 2.43, "r²SCAN": 2.49, "PBEsol": 2.02, "LDA": 1.97, "HSE06": 3.18}], "agreement": {"margin": 0.03, "all methods": {"on_each_member's_sign": {"agree": 5, "disagree": 0}, "on_each_pair's_order": {"agree": 1, "disagree": 4, "too_close_to_tell": 5}}, "r²SCAN against r²SCAN+rVV10": {"on_each_member's_sign": {"agree": 5, "disagree": 0}, "on_each_pair's_order": {"agree": 6, "disagree": 0, "too_close_to_tell": 4}, "mean_difference": 0.016, "mean_absolute_difference_as_percent_of_the_mean_size": 0.8, "mean_absolute_difference_in_changes_between_members_as_percent_of_their_mean_size": 59.3}, "PBEsol against r²SCAN+rVV10": {"on_each_member's_sign": {"agree": 5, "disagree": 0}, "on_each_pair's_order": {"agree": 6, "disagree": 0, "too_close_to_tell": 4}, "mean_difference": -0.452, "mean_absolute_difference_as_percent_of_the_mean_size": 18.6, "mean_absolute_difference_in_changes_between_members_as_percent_of_their_mean_size": 63.0}, "LDA against r²SCAN+rVV10": {"on_each_member's_sign": {"agree": 5, "disagree": 0}, "on_each_pair's_order": {"agree": 2, "disagree": 2, "too_close_to_tell": 6}, "mean_difference": -0.312, "mean_absolute_difference_as_percent_of_the_mean_size": 12.9, "mean_absolute_difference_in_changes_between_members_as_percent_of_their_mean_size": 196.3}, "HSE06 against r²SCAN+rVV10": {"on_each_member's_sign": {"agree": 5, "disagree": 0}, "on_each_pair's_order": {"agree": 2, "disagree": 2, "too_close_to_tell": 6}, "mean_difference": 0.822, "mean_absolute_difference_as_percent_of_the_mean_size": 33.9, "mean_absolute_difference_in_changes_between_members_as_percent_of_their_mean_size": 140.7}}}, {"quantity": "the barrier to uniform reversal by the layered hexagonal structure, in meV per formula unit", "methods_and_checks": ["DFT, from structures that the learned potential PET-MAD proposed. Each semilocal functional has its own relaxations, and any other method is a single point on those of r²SCAN+rVV10. A barrier is its top over the starting state, so it leaves out the larger climb from any lower structure on the way. Barriers have no measured values. The nearest checks against measurements follow, for r²SCAN+rVV10. The steepest slope of a uniform reversal's energy against its polarisation, in stress-free cells, against alloy films' coercive fields: 4.0 times as large on 9 values (mark 50%). This missed our marks. In clamped AlScN it's 6 times. Films switch by nuclei and moving walls. That slope's relative changes, against those of coercive fields: the changes are 39% off; 12 of 14 go the right way. This met our marks."], "members": [{"member": "n = 0 (Ga48N48)", "r²SCAN+rVV10": 490.2, "r²SCAN": 495.4, "PBEsol": 468.1, "LDA": 487.0, "HSE06": 489.7, "RPA@r²SCAN": 488.3}, {"member": "n = 2 (Ga44Be2Zr2N48)", "r²SCAN+rVV10": 429.2, "r²SCAN": 433.7, "PBEsol": 407.4, "LDA": 423.6, "HSE06": 427.7}, {"member": "n = 4 (Ga40Be4Zr4N48)", "r²SCAN+rVV10": 365.0, "r²SCAN": 368.4, "PBEsol": 345.5, "LDA": 359.6, "HSE06": 361.3}, {"member": "n = 8 (Ga32Be8Zr8N48)", "r²SCAN+rVV10": 291.8, "r²SCAN": 294.0, "PBEsol": 273.7, "LDA": 284.6, "HSE06": 287.8}, {"member": "n = 12 (Ga24Be12Zr12N48)", "r²SCAN+rVV10": 219.5, "r²SCAN": 221.6, "PBEsol": 201.7, "LDA": 209.5, "HSE06": 216.1}], "agreement": {"margin": 2.0, "all methods": {"on_each_member's_sign": {"agree": 5, "disagree": 0}, "on_each_pair's_order": {"agree": 10, "disagree": 0}}, "r²SCAN against r²SCAN+rVV10": {"on_each_member's_sign": {"agree": 5, "disagree": 0}, "on_each_pair's_order": {"agree": 10, "disagree": 0}, "mean_difference": 3.48, "mean_absolute_difference_as_percent_of_the_mean_size": 1.0, "mean_absolute_difference_in_changes_between_members_as_percent_of_their_mean_size": 1.3}, "PBEsol against r²SCAN+rVV10": {"on_each_member's_sign": {"agree": 5, "disagree": 0}, "on_each_pair's_order": {"agree": 10, "disagree": 0}, "mean_difference": -19.9, "mean_absolute_difference_as_percent_of_the_mean_size": 5.5, "mean_absolute_difference_in_changes_between_members_as_percent_of_their_mean_size": 1.8}, "LDA against r²SCAN+rVV10": {"on_each_member's_sign": {"agree": 5, "disagree": 0}, "on_each_pair's_order": {"agree": 10, "disagree": 0}, "mean_difference": -6.28, "mean_absolute_difference_as_percent_of_the_mean_size": 1.7, "mean_absolute_difference_in_changes_between_members_as_percent_of_their_mean_size": 2.3}, "HSE06 against r²SCAN+rVV10": {"on_each_member's_sign": {"agree": 5, "disagree": 0}, "on_each_pair's_order": {"agree": 10, "disagree": 0}, "mean_difference": -2.62, "mean_absolute_difference_as_percent_of_the_mean_size": 0.7, "mean_absolute_difference_in_changes_between_members_as_percent_of_their_mean_size": 1.4}}}, {"quantity": "the barrier on the lowest free path found, in meV per formula unit", "methods_and_checks": ["DFT, from structures that the learned potential PET-MAD proposed. Each semilocal functional has its own relaxations, and any other method is a single point on those of r²SCAN+rVV10. A barrier is its top over the starting state, so it leaves out the larger climb from any lower structure on the way. On a free path the rows of atoms needn't reverse in step, so its barrier depends on the cell's size. The main method is r²SCAN+rVV10. The other methods have only the saddle that is highest in the main one. Barriers have no measured values. The nearest checks against measurements follow, for r²SCAN+rVV10. The steepest slope of a uniform reversal's energy against its polarisation, in stress-free cells, against alloy films' coercive fields: 4.0 times as large on 9 values (mark 50%). This missed our marks. In clamped AlScN it's 6 times. Films switch by nuclei and moving walls. That slope's relative changes, against those of coercive fields: the changes are 39% off; 12 of 14 go the right way. This met our marks."], "members": [{"member": "n = 0 (Ga48N48)", "r²SCAN+rVV10": 126.2, "r²SCAN": 120.0, "PBEsol": 118.5, "LDA": 126.6, "HSE06": 116.4}, {"member": "n = 2 (Ga44Be2Zr2N48)", "r²SCAN+rVV10": 113.4, "r²SCAN": 107.4, "PBEsol": 106.6, "LDA": 113.7, "HSE06": 103.8}, {"member": "n = 4 (Ga40Be4Zr4N48)", "r²SCAN+rVV10": 103.1, "r²SCAN": 97.6, "PBEsol": 96.6, "LDA": 102.7, "HSE06": 93.6}, {"member": "n = 8 (Ga32Be8Zr8N48)", "r²SCAN+rVV10": 76.1, "r²SCAN": 72.3, "PBEsol": 71.6, "LDA": 75.5, "HSE06": 68.7}, {"member": "n = 12 (Ga24Be12Zr12N48)", "r²SCAN+rVV10": 63.9, "r²SCAN": 60.3, "PBEsol": 61.7, "LDA": 64.8, "HSE06": 59.1}], "agreement": {"margin": 2.0, "all methods": {"on_each_member's_sign": {"agree": 5, "disagree": 0}, "on_each_pair's_order": {"agree": 10, "disagree": 0}}, "r²SCAN against r²SCAN+rVV10": {"on_each_member's_sign": {"agree": 5, "disagree": 0}, "on_each_pair's_order": {"agree": 10, "disagree": 0}, "mean_difference": -5.02, "mean_absolute_difference_as_percent_of_the_mean_size": 5.2, "mean_absolute_difference_in_changes_between_members_as_percent_of_their_mean_size": 4.6}, "PBEsol against r²SCAN+rVV10": {"on_each_member's_sign": {"agree": 5, "disagree": 0}, "on_each_pair's_order": {"agree": 10, "disagree": 0}, "mean_difference": -5.54, "mean_absolute_difference_as_percent_of_the_mean_size": 5.7, "mean_absolute_difference_in_changes_between_members_as_percent_of_their_mean_size": 8.2}, "LDA against r²SCAN+rVV10": {"on_each_member's_sign": {"agree": 5, "disagree": 0}, "on_each_pair's_order": {"agree": 10, "disagree": 0}, "mean_difference": 0.12, "mean_absolute_difference_as_percent_of_the_mean_size": 0.5, "mean_absolute_difference_in_changes_between_members_as_percent_of_their_mean_size": 2.3}, "HSE06 against r²SCAN+rVV10": {"on_each_member's_sign": {"agree": 5, "disagree": 0}, "on_each_pair's_order": {"agree": 10, "disagree": 0}, "mean_difference": -8.22, "mean_absolute_difference_as_percent_of_the_mean_size": 8.5, "mean_absolute_difference_in_changes_between_members_as_percent_of_their_mean_size": 7.5}}}, {"quantity": "the polarisation that reverses by the layered hexagonal structure, in μC/cm²", "methods_and_checks": ["DFT, from structures that the learned potential PET-MAD proposed. Each semilocal functional has its own relaxations, and any other method is a single point on those of r²SCAN+rVV10. The nearest checks against measurements follow, for r²SCAN+rVV10. The polarisation, against the remanent one of AlScN, AlBN, AlYN, AlGdN, GaScN and ZnMgO films: 7% off on 15 values (mark 10%); the changes are 37% off; 6 of 6 go the right way. This met our marks."], "members": [{"member": "n = 0 (Ga48N48)", "r²SCAN+rVV10": 134.2, "r²SCAN": 133.5, "PBEsol": 133.7, "LDA": 136.6}, {"member": "n = 2 (Ga44Be2Zr2N48)", "r²SCAN+rVV10": 132.8, "r²SCAN": 132.2, "PBEsol": 132.5, "LDA": 135.2}, {"member": "n = 4 (Ga40Be4Zr4N48)", "r²SCAN+rVV10": 129.7, "r²SCAN": 129.1, "PBEsol": 129.4, "LDA": 132.0}, {"member": "n = 8 (Ga32Be8Zr8N48)", "r²SCAN+rVV10": 123.4, "r²SCAN": 123.1, "PBEsol": 123.0, "LDA": 124.9}, {"member": "n = 12 (Ga24Be12Zr12N48)", "r²SCAN+rVV10": 107.4, "r²SCAN": 107.5, "PBEsol": 106.4, "LDA": 107.6}], "agreement": {"margin": 0.3, "all methods": {"on_each_member's_sign": {"agree": 5, "disagree": 0}, "on_each_pair's_order": {"agree": 10, "disagree": 0}}, "r²SCAN against r²SCAN+rVV10": {"on_each_member's_sign": {"agree": 5, "disagree": 0}, "on_each_pair's_order": {"agree": 10, "disagree": 0}, "mean_difference": -0.42, "mean_absolute_difference_as_percent_of_the_mean_size": 0.4, "mean_absolute_difference_in_changes_between_members_as_percent_of_their_mean_size": 3.0}, "PBEsol against r²SCAN+rVV10": {"on_each_member's_sign": {"agree": 5, "disagree": 0}, "on_each_pair's_order": {"agree": 10, "disagree": 0}, "mean_difference": -0.5, "mean_absolute_difference_as_percent_of_the_mean_size": 0.4, "mean_absolute_difference_in_changes_between_members_as_percent_of_their_mean_size": 2.5}, "LDA against r²SCAN+rVV10": {"on_each_member's_sign": {"agree": 5, "disagree": 0}, "on_each_pair's_order": {"agree": 10, "disagree": 0}, "mean_difference": 1.76, "mean_absolute_difference_as_percent_of_the_mean_size": 1.4, "mean_absolute_difference_in_changes_between_members_as_percent_of_their_mean_size": 8.4}}}]}